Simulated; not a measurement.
{"material": "amorphous Ta₀.₆Ho₀.₄O₂.₁ on 4H-SiC", "family": "amorphous insulators on GaN and silicon carbide", "design": {"channel": "4H-SiC", "host": "Ta", "guest": "Ho", "share": 0.4, "nitrogen": 0}, "what": "one cell of amorphous Ta₀.₆Ho₀.₄O₂.₁", "formula": "Ho12Ta18O63", "method": "Quenched from the melt with the learned potential PET-MAD, which also gave the vibrations, and relaxed with its cell in r²SCAN (our DFT code). The gap with vibrations is from one snapshot, so its difference from the gap at rest is noisy. A gap is at Γ. It passes over one filled level for every 20 anions, and up to as many empty ones that are spread over fewer than ten atoms. The optical permittivity is from r²SCAN in VASP.", "check_against_measurements": {"summary": "Barriers for holes were compared with 18 photoemission values from three groups, mostly of simple oxides on GaN. A change of insulator within one group's values was 0.63 eV off, against 1.03 eV for predicting no change, but among the metal oxides alone it was hardly better than predicting no change. Barriers for electrons failed the same check (1.6 eV off, no better than no change), and oxynitrides, the interface's own dipole and the other properties are unchecked.", "properties": {"barrier for holes": {"bar": "missed, with an error in a change of 0.63 eV, where 0.5 was allowed and predicting no change gives 1.03", "least_change_taken_as_resolved": "0.65 eV"}}, "failed": {"barrier for electrons": "an error in a change of 1.63 eV, against a bar of 0.50 and 1.60 for predicting no change"}}, "known_limit": "Against 12 measured cases on GaN and SiC, ten of this method's conduction edges were within about 0.8 eV, as often high as low. MgO's was about 3 eV too low, and that of an oxide of Al and Ti 1.5 eV too high. So a change in the barrier for electrons between insulators was no better than predicting none. Where our DFT code holds a lanthanide's 4f shell in the core, it uses pslibrary's PAW files with an added f projector. That projector was set by agreement with VASP, so a repeat in VASP isn't wholly independent.", "caveats": ["The learned potential treated Ho as Y. DFT has Ho with its 4f shell in the core, so the edges leave out any 4f levels.", "By our own rule, a cell is partly crystallised if its cations' strongest Bragg peak is over half a perfect crystal's. Glassy ones have 0.15 to 0.4 of it, and some lie between.", "The hybrid's gaps of these glasses can miss those of real films by about 2 eV either way. Silica's is 9.9 eV against a measured 8.9 (Afanas'ev and Stesmans, 2000), and MgO's barriers on GaN are 2.3 eV for holes and 0.1 for electrons, against a measured 1.2 and 2.8 (Supardan and colleagues, 2019)."], "quench_ps": 14.4, "partly_crystallised": false, "density_g_cm3": 8.049, "optical_permittivity_zz": 4.066, "gap_ev": {"r2scan": 4.201, "hse06": 5.287, "dielectric_dependent_pbe0": 6.018, "dielectric_dependent_pbe0_with_vibrations": 5.74}, "cations": {"Ho": {"anions_around": 7.083, "median_bond_angstrom": 2.316}, "Ta": {"anions_around": 5.611, "median_bond_angstrom": 1.949}}, "largest_force_left_ev_angstrom": 0.042, "structure_from_learned_potential": {"lattice_angstrom": [[10.983, 0.0, 0.0], [0.0, 10.983, 0.0], [0.0, 0.0, 10.983]], "sites_fractional": [["O", 0.2988, 0.8738, 0.5909], ["O", 0.1554, 0.0787, 0.0519], ["O", 0.347, 0.1367, 0.634], ["Ta", 0.5194, 0.8629, 0.2338], ["Ta", 0.3859, 0.4935, 0.5475], ["Ta", 0.0571, 0.714, 0.7404], ["O", 0.3747, 0.6009, 0.6683], ["O", 0.3488, 0.2557, 0.0958], ["Ho", 0.918, 0.6128, 0.4145], ["O", 0.1765, 0.8802, 0.2072], ["O", 0.9473, 0.2239, 0.9233], ["Ta", 0.2114, 0.5124, 0.3161], ["Ho", 0.2433, 0.8973, 0.0031], ["Ho", 0.5618, 0.9961, 0.9443], ["O", 0.3855, 0.86, 0.349], ["O", 0.1893, 0.2394, 0.8559], ["O", 0.8046, 0.3884, 0.0946], ["Ta", 0.0307, 0.7844, 0.1807], ["O", 0.1128, 0.5728, 0.823], ["O", 0.0642, 0.9586, 0.4564], ["Ho", 0.3801, 0.7864, 0.7492], ["O", 0.6184, 0.7652, 0.3315], ["O", 0.4922, 0.4646, 0.1181], ["O", 0.9485, 0.9314, 0.2268], ["O", 0.1143, 0.4114, 0.0251], ["O", 0.0545, 0.4486, 0.3345], ["O", 0.9862, 0.1838, 0.4068], ["Ho", 0.2054, 0.8028, 0.4396], ["O", 0.0863, 0.6877, 0.3158], ["O", 0.4178, 0.2834, 0.8075], ["O", 0.7084, 0.3111, 0.4394], ["O", 0.9131, 0.0071, 0.6949], ["O", 0.0138, 0.2236, 0.1676], ["O", 0.3902, 0.9276, 0.8846], ["O", 0.7628, 0.0727, 0.9192], ["Ta", 0.6737, 0.1469, 0.3927], ["Ho", 0.8883, 0.3264, 0.2927], ["Ho", 0.7601, 0.2991, 0.9102], ["O", 0.6491, 0.9239, 0.122], ["O", 0.5185, 0.5753, 0.4441], ["O", 0.5476, 0.1496, 0.5223], ["Ta", 0.2251, 0.2378, 0.6915], ["O", 0.2674, 0.6082, 0.4491], ["Ta", 0.9666, 0.0701, 0.5342], ["Ta", 0.1865, 0.5624, 0.9835], ["O", 0.2452, 0.566, 0.1609], ["O", 0.5454, 0.8306, 0.5877], ["O", 0.0849, 0.1715, 0.6261], ["O", 0.8618, 0.4599, 0.5295], ["O", 0.7639, 0.5064, 0.2935], ["O", 0.1639, 0.8265, 0.8006], ["Ta", 0.8443, 0.9376, 0.8388], ["Ho", 0.8177, 0.0232, 0.1134], ["O", 0.2575, 0.3839, 0.6094], ["O", 0.3441, 0.4123, 0.3617], ["O", 0.6503, 0.6316, 0.0547], ["O", 0.3107, 0.6966, 0.9528], ["O", 0.6901, 0.2653, 0.7074], ["O", 0.4536, 0.7436, 0.1264], ["O", 0.3427, 0.4812, 0.9461], ["O", 0.5921, 0.4364, 0.9111], ["Ho", 0.1023, 0.0701, 0.2647], ["O", 0.2954, 0.1158, 0.3276], ["O", 0.5574, 0.0629, 0.7544], ["Ho", 0.4289, 0.9865, 0.5026], ["O", 0.8845, 0.6846, 0.2063], ["O", 0.5541, 0.0216, 0.33], ["O", 0.4216, 0.9994, 0.1221], ["O", 0.5381, 0.2433, 0.2789], ["O", 0.6964, 0.8532, 0.8502], ["O", 0.5736, 0.2066, 0.9976], ["Ta", 0.4113, 0.1484, 0.2109], ["O", 0.935, 0.912, 0.979], ["Ta", 0.7934, 0.5624, 0.1123], ["O", 0.7712, 0.1606, 0.2495], ["Ta", 0.627, 0.7118, 0.5016], ["O", 0.0627, 0.699, 0.5726], ["O", 0.0931, 0.7144, 0.036], ["O", 0.7919, 0.738, 0.4955], ["O", 0.8724, 0.5938, 0.9692], ["Ta", 0.468, 0.6146, 0.0081], ["Ta", 0.5257, 0.2074, 0.6857], ["Ta", 0.0884, 0.2353, 0.006], ["Ho", 0.5658, 0.438, 0.302], ["O", 0.5225, 0.3887, 0.5935], ["Ho", 0.7262, 0.6438, 0.837], ["O", 0.7976, 0.4536, 0.7702], ["O", 0.5257, 0.6753, 0.861], ["O", 0.8974, 0.7616, 0.7741], ["O", 0.7937, 0.0621, 0.4837], ["Ta", 0.4661, 0.3393, 0.9712], ["O", 0.6615, 0.5904, 0.6361], ["Ta", 0.724, 0.4256, 0.6192]]}, "structure_after_r2scan": {"lattice_angstrom": [[10.831, 0.175, -0.015], [0.175, 10.967, 0.014], [-0.015, 0.014, 10.848]], "sites_fractional": [["O", 0.296, 0.8749, 0.5774], ["O", 0.1769, 0.0869, 0.0797], ["O", 0.345, 0.1355, 0.6383], ["Ta", 0.5376, 0.8692, 0.2337], ["Ta", 0.383, 0.493, 0.5439], ["Ta", 0.0511, 0.6964, 0.722], ["O", 0.3693, 0.6066, 0.6601], ["O", 0.336, 0.2763, 0.0856], ["Ho", 0.9223, 0.6155, 0.4053], ["O", 0.165, 0.8789, 0.2153], ["O", 0.9411, 0.2047, 0.973], ["Ta", 0.2122, 0.5169, 0.3024], ["Ho", 0.2787, 0.8947, 0.0387], ["Ho", 0.5647, 0.9958, 0.9386], ["O", 0.3906, 0.8695, 0.3373], ["O", 0.1755, 0.2495, 0.8669], ["O", 0.7805, 0.3872, 0.0959], ["Ta", 0.0119, 0.7966, 0.1671], ["O", 0.1138, 0.5589, 0.8125], ["O", 0.0683, 0.9576, 0.4642], ["Ho", 0.3629, 0.7923, 0.7464], ["O", 0.6167, 0.7418, 0.3158], ["O", 0.4975, 0.4668, 0.1102], ["O", 0.9404, 0.9481, 0.2302], ["O", 0.1106, 0.4203, 0.0395], ["O", 0.0557, 0.4543, 0.3317], ["O", 0.9862, 0.1846, 0.427], ["Ho", 0.2079, 0.8025, 0.4199], ["O", 0.0843, 0.6865, 0.2989], ["O", 0.408, 0.2835, 0.8048], ["O", 0.7014, 0.3136, 0.4397], ["O", 0.9232, 0.9863, 0.7074], ["O", 0.0315, 0.2406, 0.1956], ["O", 0.3877, 0.9332, 0.8837], ["O", 0.767, 0.0634, 0.9077], ["Ta", 0.6801, 0.1394, 0.401], ["Ho", 0.8919, 0.3313, 0.3202], ["Ho", 0.7643, 0.2977, 0.9067], ["O", 0.6602, 0.9376, 0.1208], ["O", 0.5224, 0.5627, 0.4394], ["O", 0.5378, 0.1569, 0.5156], ["Ta", 0.2286, 0.2447, 0.7027], ["O", 0.2717, 0.6097, 0.4367], ["Ta", 0.9749, 0.0672, 0.5546], ["Ta", 0.179, 0.5643, 0.9778], ["O", 0.265, 0.5747, 0.151], ["O", 0.5422, 0.8266, 0.5786], ["O", 0.0859, 0.1706, 0.6459], ["O", 0.8656, 0.4524, 0.5193], ["O", 0.7663, 0.5085, 0.2959], ["O", 0.1528, 0.8115, 0.7723], ["Ta", 0.8466, 0.9164, 0.8477], ["Ho", 0.8238, 0.0503, 0.1064], ["O", 0.2545, 0.3858, 0.6074], ["O", 0.3459, 0.4096, 0.3519], ["O", 0.6435, 0.637, 0.0499], ["O", 0.2997, 0.7071, 0.947], ["O", 0.6944, 0.2595, 0.703], ["O", 0.4485, 0.7743, 0.1079], ["O", 0.3438, 0.4906, 0.9357], ["O", 0.5967, 0.437, 0.8945], ["Ho", 0.098, 0.0715, 0.2832], ["O", 0.2932, 0.1179, 0.3351], ["O", 0.562, 0.061, 0.7491], ["Ho", 0.4264, 0.9879, 0.4981], ["O", 0.8753, 0.6925, 0.2032], ["O", 0.5882, 0.9976, 0.3517], ["O", 0.4308, 0.0155, 0.1258], ["O", 0.5334, 0.2287, 0.2716], ["O", 0.6935, 0.8431, 0.8577], ["O", 0.5773, 0.21, 0.9887], ["Ta", 0.3916, 0.1643, 0.2048], ["O", 0.9319, 0.8932, 0.9996], ["Ta", 0.7856, 0.5608, 0.1141], ["O", 0.78, 0.1668, 0.2611], ["Ta", 0.6254, 0.7044, 0.4958], ["O", 0.0567, 0.6875, 0.5521], ["O", 0.0861, 0.7082, 0.0336], ["O", 0.7887, 0.7382, 0.49], ["O", 0.87, 0.5804, 0.9704], ["Ta", 0.4583, 0.6256, 0.0061], ["Ta", 0.5252, 0.2077, 0.6827], ["Ta", 0.097, 0.2392, 0.0297], ["Ho", 0.5709, 0.4264, 0.2979], ["O", 0.5229, 0.3905, 0.6018], ["Ho", 0.7195, 0.6324, 0.8366], ["O", 0.8074, 0.4429, 0.7661], ["O", 0.5159, 0.6755, 0.8558], ["O", 0.8911, 0.7437, 0.7735], ["O", 0.7973, 0.068, 0.5066], ["Ta", 0.4704, 0.3489, 0.9651], ["O", 0.6646, 0.5867, 0.6346], ["Ta", 0.7271, 0.4197, 0.6142]]}, "run_times": ["r²SCAN and HSE06 on the channel's crystal in our DFT code (8 atoms): 8 s on 16 vCPUs (Intel Xeon).", "melt, quench and vibrations of the glass with PET-MAD, 6 runs (93 atoms): 1,452 to 2,060 s each on 4 vCPUs (AMD EPYC).", "r²SCAN relaxation of the glass in our DFT code, 6 runs (93 atoms): 147 to 816 s each on 16 vCPUs (AMD EPYC, Intel Xeon).", "levels of the glass in our DFT code, once with HSE06 and twice with dielectric-dependent PBE0, 6 runs (93 atoms): 201 to 364 s each on 16 vCPUs (AMD EPYC, Intel Xeon).", "melt and quench of the insulator on the channel with PET-MAD, 10 runs (273 atoms): 1,102 to 1,738 s each on 16 vCPUs (AMD EPYC).", "r²SCAN relaxation of the stack in our DFT code, 10 runs (369 atoms): 293 to 980 s each on 16 vCPUs (Intel Xeon)."]}